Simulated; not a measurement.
{"formula": "CoSeO4·H2O", "space_group": "C2/c", "property": "Bader charges", "method": {"name": "r²SCAN+U (U = 2.3 eV on Co), with Bader's analysis of the density", "program": "our DFT code", "known_error": "In our tests on over 100 crystals, our DFT code's and VASP's mean charges of an element differed by 0.01 e in the median, and by about 0.3 e at most, in perchlorates, where our DFT code's match a calculation with all the electrons."}, "notes": ["Sites are numbered by element in the order of the structure's list, and are given only where an element's atoms differ by 0.05 e or more.", "A Bader charge is not an oxidation state: in a salt it's usually smaller, and in an alloy it also counts how the atoms share the space.", "Our own script averages the atoms' charges, and gives any maximum of the density on a bond between two like atoms of a non-metal or metalloid to those atoms.", "The remaining notes are on the crystal's structure and ground state.", "In our tests on oxides, the gap in r²SCAN with a U missed measured ones by 0.5 eV on average, and was about as often too wide as too narrow.", "r²SCAN+U can choose the wrong magnetic order, or give one to a crystal that really has none."], "structure": {"cell": {"a": 7.064, "b": 8.055, "c": 7.563, "beta": 116.59}, "sites": [["Co", "4c", 0.25, 0.25, 0], ["H", "8f", 0.0792, 0.0473, 0.7013], ["Se", "4e", 0, 0.4133, 0.25], ["O", "4e", 0, 0.8801, 0.25], ["O", "8f", 0.0108, 0.2977, 0.0765], ["O", "8f", 0.2154, 0.4691, 0.8482]], "relaxed_in": "r²SCAN+U (U = 2.3 eV on Co)", "starting_structure": "a calculated one from the Materials Project"}, "values": {"mean_charges_e": {"Co": 1.49, "H": 0.65, "Se": 2.99, "O": -1.16}, "charges_of_unlike_sites_e": {"O1": -1.25, "O2": -1.13, "O3": -1.14}, "mean_basin_volumes_Å3": {"Co": 9.3, "H": 1.7, "Se": 8.1, "O": 15.1}}, "ground_state": {"method": "r²SCAN+U", "program": "our DFT code", "energy_above_hull_meV_per_atom": 0, "magnetic_order": "antiferromagnetic"}, "run_times": {"this_property": ["Our DFT code, r²SCAN+U single point with Bader charges (36 atoms, 120 k-points, spin-polarised): 2.0 min on 16 vCPUs (AMD EPYC)."]}}